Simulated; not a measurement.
{"formula": "Y6NiPd2", "space_group": "P2_1/c", "property": "magnetic ground state among collinear orders", "method": {"name": "r²SCAN", "program": "dft", "known_error": "On metals with no moment on V to Ni or in an f shell in our tests, it told rightly whether a magnet has a net moment or is an antiferromagnet in 4 of 7, gave moments to 7 of 18 that have no magnetic order, and made weak magnets' moments several times too large. Its competing phases and elements may have used any of our builds. Put on one zero, their energies agreed within 0.13 meV per atom in nine of ten, but about one magnetic run in fifty ended in another state."}, "notes": ["The moments are spins alone, and a site's is that within a sphere whose radius is about 0.4 of its atom's shortest bond.", "A label such as Y1 counts that element's sites, in the structure's order.", "The polarisation is averaged over about 0.1 eV."], "caution": "Some of these results are doubtful; see the notes after them.", "structure": {"cell": {"a": 6.576, "b": 7.208, "c": 11.857, "beta": 122.15}, "sites": [["Y", "4e", 0.1, 0.0387, 0.2518], ["Y", "4e", 0.2433, 0.6757, 0.0688], ["Y", "4e", 0.3989, 0.1813, 0.0657], ["Ni", "2a", 0, 0, 0], ["Pd", "4e", 0.3177, 0.1151, 0.76]], "relaxed_in": "r²SCAN", "starting_structure": "a calculated one from the Alexandria database"}, "values": {"magnetic_order": "ferromagnetic", "kind_of_order_is_decided_in_this_method": false, "net_moment_μB_per_formula_unit": 0.9, "magnetisation_T": 0.044, "site_moments_μB": {"Y1": 0.04, "Y2": 0.05, "Ni": 0.03}, "spin_polarisation_at_fermi_level_percent": 7, "list_of_orders": [{"order": "parallel spins", "energy_meV_per_magnetic_atom": 0}, {"order": "no moments", "energy_meV_per_magnetic_atom": 6.0}]}, "ground_state": {"method": "r²SCAN", "program": "dft", "energy_above_hull_meV_per_atom": 50}, "notes_on_the_results": {"notes": ["By their coarse meshes of k-points, the list's energies can be several meV off.", "The magnetic order is undecided, since a rougher run with opposed spins, which are slight within the atomic spheres, ended near or below parallel spins and wasn't followed up. The values are for the lowest of the other states. DFT often gives a metal weak moments that the real one lacks, so this one's may not be real.", "No state is clearly lower than this one, of those found from 11 collinear starts. The list's distances and energies, per magnetic atom, are from rougher runs with fewer k-points, on the structure relaxed from parallel spins. With the two compared states relaxed and with the full k-points, the best other state lies 5.1 meV per magnetic atom higher. Most of the moment lies outside the spheres of the atoms that count as magnetic, so these energies aren't couplings between those atoms' spins. One rougher run, whose opposed spins are slight within the atomic spheres, ended 3.6 meV per magnetic atom above parallel spins, and isn't counted among the other states. So parallel spins may lead by less or not at all. The atoms that count as magnetic here are 2/3 of the Y and all of the Ni."]}}